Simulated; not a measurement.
{"formula": "KPu2Br6", "space_group": "P-31m", "property": "relaxed structure and formation energy", "method": {"name": "r²SCAN+U (U = 1 eV on Pu)", "program": "dft", "known_error": "On 18 oxides and halides of Np and Pu in our tests, each left out of the fit of its elements' energies, it missed measured formation enthalpies by 0.04 eV per atom on average, but, partly against estimated enthalpies, it put some halides 0.05 to 0.27 too low."}, "notes": ["A learned potential took the relaxation's first steps, and DFT finished it. No distortion of lower symmetry was looked for, except any that an order of spins or orbitals brings, so the crystal may be unstable against one.", "The values with spin–orbit coupling rest on a further run, with no atom moved and the spins started along c. All the others leave it out.", "The hull is built from a list of measured and predicted phases of these elements, in the same method. Most of those were relaxed by a learned potential and then loosely by DFT, which in a few left the potential's cell as it was.", "The energies of the metals with a U, and of O₂, F₂ and Cl₂, each have a shift that is fitted to measured formation enthalpies.", "The density takes Pu's mass number as 244.", "The formation energy is relative to bcc K, Pu's fitted energy and solid Br₂.", "In our tests, r²SCAN+U put plutonium's dihalides, Pu₂Cl₅ and Pu₂Br₅ 40 to 110 meV per atom below mixtures of the metal and the trihalide. That is doubtful, since a study of the phase diagram of Pu and PuCl₃ found no lower chloride (Los Alamos report LADC-5728).", "The moments on plutonium are the spins alone, without the orbital moment, which opposes the spin and is usually as large or larger. The real moments on plutonium, and their order, may be quite different, or they may vanish. With five 5f electrons plutonium's real moment is about 1 μB at most, and with six it is zero, so a larger spin here doesn't mean a larger real moment.", "Plutonium has no stable isotope, so this crystal is radioactive.", "The formation energy isn't corrected for spin–orbit coupling.", "In our tests on NpO₂ and PuO₂, the gap in r²SCAN+U was 0.9 to 1.4 eV too narrow (against the measured gaps in McCleskey et al., J. Appl. Phys. 113, 013515, 2013).", "r²SCAN+U can choose the wrong magnetic order, or give one to a crystal that really has none."], "caution": "Some of these results are doubtful; see the notes after them.", "structure": {"cell": {"a": 7.634, "c": 7.008}, "sites": [["K", "1a", 0, 0, 0], ["Pu", "2d", "1/3", "2/3", 0.5], ["Br", "6k", 0.3633, 0, 0.261]], "relaxed_in": "r²SCAN+U (U = 1 eV on Pu)", "before_relaxation": {"source": "a calculated one from the Alexandria database", "space_group": "P-31m", "cell": {"a": 7.57, "c": 7.224}, "sites": [["K", "1a", 0, 0, 0], ["Pu", "2d", "1/3", "2/3", 0.5], ["Br", "6k", 0.367, 0, 0.2668]]}}, "values": {"formation_energy_eV_per_atom": -2.001, "energy_above_hull_meV_per_atom": 0, "band_gap_eV": 0.25, "gap_is_direct": true, "least_direct_gap_eV": 0.25, "density_g_per_cm3": 4.73, "volume_Å3_per_atom": 39.3, "magnetic_order": "ferromagnetic", "kind_of_order_is_decided_in_this_method": false, "net_moment_μB_per_formula_unit": 11.0, "band_gap_with_spin_orbit_eV": 0.24, "dimensions_of_bonding": 3, "is_polar": false, "nearest_neighbours_Å": {"Pu–Br": 2.96, "K–Br": 3.32}, "neighbours": {"K": "6 Br at 3.32 Å [KBr₆ octahedron]", "Pu": "6 Br at 2.96 Å [PuBr₆ octahedron, angles 84 to 95°]", "Br": "2 Pu at 2.96 Å (96° apart) and 1 K at 3.32 Å"}, "lowest_mixture_of_other_formulas": [{"formula": "Pu3Br7", "space_group": "P6_3mc", "share_of_atoms": 0.556, "formation_energy_eV_per_atom": -1.959, "structure_is_from": "Alexandria"}, {"formula": "K2PuBr5", "space_group": "Pnma", "share_of_atoms": 0.444, "formation_energy_eV_per_atom": -2.038, "structure_is_by_analogy": true}], "energy_above_that_mixture_meV_per_atom": -7}, "notes_on_the_results": {"notes": ["Through its 6 Br, Pu shares edges with 3 Pu. That count leaves out K.", "Another structure of this formula, one from Alexandria in space group C2/m, is level with the crystal, and has nearly the same volume.", "The magnetic order is undecided, since the lowest states are too close to rank with confidence.", "An order of the f orbitals strains the crystal by up to 1.5% and shifts atoms by up to 0.05 Å, which is averaged out in the structure that is given. Before that averaging, Pu has 6 Br (4 at 2.95 and 2 at 2.97 Å).", "Occupations of the f shells' natural orbitals, out of 1 for each spin, with U = 1 eV on Pu: Pu, majority 1.00 × 4, 0.99, 0.51, 0.04 and minority 0.02 × 3, 0.01 × 3, 0.00. These 5f orbitals are found without spin–orbit coupling, which would mix them, so the real states are combinations of them.", "The electrons with a U may settle in several states, and this is the lowest that a search found in this cell. The orbitals with a U have less symmetry than the starting structure, and the atoms were free to follow. An order of f orbitals can distort a crystal far more here than it really does.", "The band gap is direct, at M. Both edges of the gap belong to the majority spin. The valence bands are as high at L, to within 0.01 eV.", "Spin–orbit coupling changes the gap by at most a third, and on average narrows the direct gaps by under a third of the least one, so the bands are taken not to be inverted by it."]}, "run_times": {"relaxation_and_ground_state": ["The learned potential PET-OMat, first guess at the structure, which DFT may not use (9 atoms): 19 s on 4 vCPUs (AMD EPYC).", "r²SCAN+U single point, 9 runs (9 atoms, spin-polarised): from 15 s (16 k-points, light settings) to 95 s (36 k-points) on 4 vCPUs (Intel Xeon), summing to 8.7 min.", "r²SCAN+U single point, 12 runs (spin-polarised): from 16 s to 2.9 min (both of those: 18 atoms, 32 k-points, light settings) on 16 vCPUs, summing to 11 min.", "r²SCAN+U search for the lowest filling of the orbitals, 3 runs (9 atoms, spin-polarised, light settings): from 15 s (8 k-points) to 5.1 min (2×2×2 k-mesh) on 4 vCPUs (Intel Xeon), summing to 7.7 min.", "r²SCAN+U relaxation, 5 runs (spin-polarised): from 69 s (9 atoms, 60 k-points, 2 steps) to 7.6 min (9 atoms, 60 k-points, 13 steps) on 16 vCPUs (Intel Xeon), summing to 18 min.", "r²SCAN+U single point with band energies, 2 runs (9 atoms, 120 k-points, spin-polarised): 29 s (bands at 42 k-points) and 86 s (bands at 112 k-points) on 16 vCPUs.", "r²SCAN+U single point with band energies (9 atoms, 32 k-points, bands at 14 k-points, spin-polarised): 71 s on 4 vCPUs (Intel Xeon).", "r²SCAN+U+SOC single point with band energies, 2 runs (9 atoms, 32 k-points): 4.4 min (bands at 14 k-points) and 11 min (with a search for the band edges over many further k-points) on 16 vCPUs (Intel Xeon).", "Together these used 13 vCPU-hours."]}}